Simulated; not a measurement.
{"formula": "LaCu4In", "space_group": "F-43m", "property": "band gap", "method": {"name": "HSE06, without phonons or spin–orbit coupling, but for the values that name the coupling", "program": "dft", "known_error": "In our tests on 80 compounds of Cu or Ag, HSE06 missed the measured gap by 0.35 eV on average, and was usually too narrow."}, "notes": ["HSE06's band edges were sought on its k-mesh, at points where the ground state's bands lie at or near their edges, and where its own levels pointed to a narrower gap. So a place that symmetry doesn't fix is usually taken from those bands, and is only rough.", "Coordinates of k are in the reciprocal axes of the conventional cell."], "caution": "The crystal's structure or ground state is in some doubt; see the notes after the results.", "structure": {"cell": {"a": 7.363}, "sites": [["La", "4a", 0, 0, 0], ["Cu", "16e", 0.6234, 0.6234, 0.6234], ["In", "4c", 0.25, 0.25, 0.25]], "relaxed_in": "r²SCAN", "starting_structure": "a calculated one from the Open Quantum Materials Database"}, "values": {"band_gap_eV": 0.33, "gap_type": "indirect", "valence_top_at": "near k = (0.42, 0.42, 0.02)", "conduction_bottom_at": "Γ", "least_direct_gap_eV": 0.65, "least_direct_gap_at": "near k = (0.4, 0.4, 0)", "band_gap_with_spin_orbit_eV": 0.31}, "ground_state": {"method": "r²SCAN", "program": "dft", "energy_above_hull_meV_per_atom": 38, "band_gap_eV": 0.13, "magnetic_order": "none"}, "notes_on_the_results": {"notes": ["The gap with spin–orbit coupling is HSE06's, less the 0.02 eV that the coupling takes from the gap in r²SCAN on this structure.", "The remaining notes are on the crystal's structure and ground state.", "Learned potentials relaxed some other structures of this formula and put them higher, and DFT didn't calculate them, so one may still be lower."]}, "run_times": {"this_property": ["HSE06 single point with band energies, 3 runs (6 atoms, 5×5×5 k-mesh): from 13 s (bands at 6 k-points) to 18 s (bands at 7 k-points) on 16 vCPUs (AMD EPYC), summing to 48 s.", "r²SCAN+SOC single point with band energies (6 atoms, 5×5×5 k-mesh, with a search for the band edges over many further k-points): 7 s on 16 vCPUs (AMD EPYC).", "Together these used 15 vCPU-minutes.", "Of these, the runs added for a study of the band edges with spin–orbit coupling (methods run: r²SCAN+SOC) used 1.9 vCPU-minutes.", "A calculation may also rest on runs that weren't added for it."]}}